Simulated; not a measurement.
{"formula": "Cs2Ru(NO)Cl5·2H2O", "space_group": "P2_1/c", "property": "effective masses", "method": {"name": "r²SCAN without spin–orbit coupling or phonons, as the bare bands' conductivity masses, averaged over each edge's carriers at 300 K", "program": "The DFT code and BoltzTraP2 26.3.1"}, "notes": ["A carrier's mass is the harmonic mean over directions.", "The distance to the next band is the least at one k-point, among the states within 0.1 eV of the edge.", "A density-of-states mass gives the effective density of states at 300 K, and can lie under the conductivity mass where a band isn't parabolic.", "Values are capped at 50 mₑ. A heavier mass is only rough, and the interpolation's noise can make it far too light.", "Coordinates of k are in the reciprocal axes of the conventional cell.", "The remaining notes are on the crystal's structure and ground state.", "The gap in r²SCAN is typically 20 to 30% too narrow, by our tests."], "caution": "Some of these results are doubtful; see the notes after them.", "values": {"electron_mass_mₑ": "over 50", "electron_masses_by_direction_mₑ": {"along c": "over 50", "along b": "over 50", "normal to the bc plane": "over 50"}, "electron_density_of_states_mass_mₑ": 19, "effective_density_of_conduction_states_at_300_K_per_cm3": 2e+21, "conduction_bottom_at": "Γ", "distance_to_the_next_conduction_band_eV": 0.0, "hole_mass_mₑ": 36, "hole_masses_by_direction_mₑ": {"along b": 14, "at 3° from a": "over 50", "at 3° from the normal to the ab plane": "over 50"}, "hole_density_of_states_mass_mₑ": 17, "effective_density_of_valence_states_at_300_K_per_cm3": 1.8e+21, "valence_top_at": "zone-boundary point k = (0.5, 0, 0)", "distance_to_the_next_valence_band_eV": 0.0}, "structure": {"cell": {"a": 11.91, "b": 7.057, "c": 16.197, "beta": 103.85}, "sites": [["Cs", "4e", 0.047, 0.0374, 0.3404], ["Cs", "4e", 0.3402, 0.6523, 0.4168], ["Ru", "4e", 0.2931, 0.1587, 0.5971], ["O", "4e", 0.1415, 0.1935, 0.0436], ["O", "4e", 0.2304, 0.656, 0.7478], ["O", "4e", 0.4929, 0.5614, 0.1698], ["N", "4e", 0.4134, 0.0286, 0.6409], ["H", "4e", 0.0898, 0.1429, 0.078], ["H", "4e", 0.1271, 0.1158, 0.9911], ["H", "4e", 0.2195, 0.7734, 0.1951], ["H", "4e", 0.2561, 0.533, 0.733], ["Cl", "4e", 0.0516, 0.5318, 0.3816], ["Cl", "4e", 0.1794, 0.6214, 0.0594], ["Cl", "4e", 0.2335, 0.1801, 0.7269], ["Cl", "4e", 0.3313, 0.1617, 0.4593], ["Cl", "4e", 0.3888, 0.0439, 0.1253]], "relaxed_in": "r²SCAN", "starting_structure": "a measured one from the Crystallography Open Database"}, "ground_state": {"method": "r²SCAN", "program": "dft", "energy_above_hull_meV_per_atom": 15, "magnetic_order": "none"}, "notes_on_the_results": {"notes": ["Electrons, whose edge lies at Γ: 95 mₑ along c, 210 along b and 3300 normal to the bc plane, with a harmonic mean of 190. Their density-of-states mass, with all bands and valleys, is 18.6 mₑ. At the edge's own wavevector, the next band lies 0.02 eV higher. Among the states within 0.1 eV of the edge, that vertical distance falls to zero.", "The valence band comes within 0.02 eV of its top at Γ too.", "Holes, whose edge lies at the zone-boundary point k = (0.5, 0, 0): 13.9 mₑ along b, 100 at 3° from a and 680 at 3° from the normal to the ab plane, with a harmonic mean of 36.0. Their band comes within 0.02 eV of that edge at Γ, where the gap counts as direct. Their density-of-states mass, with all bands and valleys, is 17.1 mₑ. At the edge's own wavevector, the next band lies 0.01 eV lower. Among the states within 0.1 eV of the edge, that vertical distance falls to zero.", "The interpolation failed our checks on a uniform k-mesh of 50 points, so these masses are from one of 120, with any finer points near the band edges."], "on_the_method": {"known_error": "We have no test on bands as narrow as its electrons' and holes', whose masses depend strongly on the functional, and whose real carriers often hop as small polarons."}}, "run_times": {"this_property": ["r²SCAN single point with band energies, 9 runs (64 atoms, 8 k-points): from 9 s (bands at 2 k-points) to 3.3 min (bands at 320 k-points) on 16 vCPUs, summing to 15 min.", "BoltzTraP2, band interpolation and Boltzmann transport, 2 runs (64 atoms, 16 bands): 2 s (27 irreducible k-points) and 3 s (128 irreducible k-points) on 4 vCPUs (AMD EPYC).", "Together these used 4.0 vCPU-hours."]}}